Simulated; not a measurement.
{"formula": "Gd3GaO6", "space_group": "Cmc2_1", "property": "core-level binding energy in X-ray photoemission", "of": {"line": "Gd 3d5/2"}, "method": {"name": "HSE06 without the valence electrons' spin–orbit coupling, with a core electron taken out of one atom in a supercell of 40 atoms, and the valence electrons relaxed (ΔSCF), but with at most seven electrons in that atom's 4f shell", "program": "The DFT code for the core holes, with the earlier builds' PAW data, and the DFT code for the rest", "known_error": "In our tests without moments, this calculation in HSE06 put 15 measured lines of elements past Ti too low by 0.4 to 2.8 eV. From a many-body calculation of the free atom, the DFT code estimates that HSE06 puts this level 5.1 eV (0.43%) too low, which isn't added."}, "notes": ["The spins were started in the crystal's antiferromagnetic order. The calculated moment on Gd, if it is real, would split the line into a multiplet. The hole's spin is lined up with it in the cheaper way, and only that one energy is given. Whether the hole leaves its atom in the same spin state isn't checked.", "The hole leaves the supercell charged. The DFT code adds 0.56 eV for its periodic images, with the electrons' permittivity of 4.5 to 4.6 that it gives in PBEsol.", "Counted from the valence band's top, an energy tells as much of that top as of the atom's charge, and a spectrum that is counted from the Fermi level would lie higher.", "A real line of Gd is often split, since a hole can change the filling of the f shell or couple to it, and this gives only one energy for it.", "The sites of Gd are numbered as the structure lists them, and a value without a site is the mean over its atoms.", "The energies are the calculation's own, with no measured line to set their scale. In the supercell, the DFT code's search for a lower state of the electrons was off. Satellites, vibrations and surfaces are left out.", "The remaining notes are on the crystal's structure and ground state.", "The gap in r²SCAN is typically 20 to 30% too narrow, by our tests.", "r²SCAN can choose the wrong magnetic order, or give one to a crystal that really has none."], "caution": "The crystal's structure or ground state is in some doubt; see the notes after the results.", "values": {"binding_energy_from_the_valence_band_top_eV": 1179.56, "binding_energy_from_the_valence_band_top_by_site_eV": {"Gd1": 1179.43, "Gd2": 1179.62}, "counted_from": "the valence band's top"}, "structure": {"cell": {"a": 8.985, "b": 11.263, "c": 5.477}, "sites": [["Gd", "4a", 0, 0.1032, 0], ["Gd", "8b", 0.193, 0.3944, 0.0452], ["Ga", "4a", 0, 0.3074, 0.5777], ["O", "4a", 0, 0.2845, 0.2456], ["O", "4a", 0, 0.4595, 0.7143], ["O", "8b", 0.1562, 0.2375, 0.7508], ["O", "8b", 0.16, 0.0152, 0.2741]], "relaxed_in": "r²SCAN", "starting_structure": "a measured one from the Crystallography Open Database"}, "ground_state": {"method": "r²SCAN", "program": "dft", "energy_above_hull_meV_per_atom": 0, "magnetic_order": "antiferromagnetic", "kind_of_order_is_decided_in_this_method": false}, "notes_on_the_results": {"notes": ["The 4f shell of the atom with the hole is limited to the seven electrons of Gd³⁺, as in the final state of the main line. The hole would otherwise draw in more. The limit also keeps the empty 4f orbitals out of ordinary bonding, which may make the energy a little too high.", "The same calculation in plain r²SCAN gives a mean of 1184.18 eV. Part of that difference is the core's own, and alike in all of the element's crystals.", "The remaining notes are on the crystal's structure and ground state.", "The magnetic order is undecided, since the lowest states are too close to rank with confidence."]}, "run_times": {"this_property": ["HSE06 single point (20 atoms, 16 k-points, spin-polarised): 49 s on 16 vCPUs (AMD EPYC).", "PBEsol DFPT permittivity and Born charges with their ground state (20 atoms, 48 k-points, further k-points of its own for the field's response, spin-polarised): 65 s on 16 vCPUs (AMD EPYC).", "pydefect, image-charge correction: 2 s on 4 vCPUs (AMD EPYC).", "r²SCAN single point (20 atoms, 16 k-points, spin-polarised): 25 s on 4 vCPUs (AMD EPYC).", "HSE06 ΔSCF core-level binding energy from a ground state and a core-hole run, 2 runs (40 atoms, 2×2×2 k-mesh, spin-polarised): 2.9 to 4.0 min each on 16 vCPUs (Intel Xeon).", "r²SCAN ΔSCF core-level binding energy from a ground state and a core-hole run, 2 runs (40 atoms, 2×2×2 k-mesh, spin-polarised): 29 to 65 s each on 16 vCPUs.", "Together these used 2.8 vCPU-hours."]}}